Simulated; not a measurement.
{"formula": "RbCeO(AsO4)", "space_group": "C2/c", "property": "orbital make-up of the electronic states", "method": {"name": "r²SCAN, with Löwdin's projections of the states", "program": "our DFT code", "known_error": "In our tests on 61 crystals, our DFT code and VASP agreed within 0.05 eV on a centre and 1 point on a share nine times in ten, but another choice of orbitals often changes a share by 10 to 60% of itself, and typically moves a centre by 0.1 eV, or by 0.3 for an early metal's d and 0.7 for a metal's p."}, "notes": ["Our DFT code projects the states on free atoms' orbitals, made orthogonal by Löwdin's method, and our own script averages over energy, so counts and shares are approximate.", "A shell's centre is the mean energy of the middle 80% of its filled states, over all its element's atoms, and its marks are the means around their 10% and 90% points. Its count includes its share of the bonds, so a formally empty shell has one too.", "What a shell has below the lowest energy that is counted, as in the 2s bands of N, O and F, is left out, so its count can be short.", "Energies are from the valence-band top, and states are counted down to −12 eV, or −17 for Rb 4p and As 4s. A shell may have gaps between its marks, so its centre is a mean and needn't be a level. Weight in a distant band can pull a mark far out, and the centre too.", "The shares of the highest filled and the lowest empty state are means over any states that are degenerate with them. Those within 0.3 eV can differ, since a flatter band nearby can outweigh that state.", "The rest of the states lies in shells that aren't named, such as most elements' outer s, or in no orbital, as between the atoms. Most metals' empty p shells aren't projected on, so their neighbours' counts and shares take in part of that weight.", "The d shell of Ce is wide enough to take in part of the neighbours' states, so its weight in the filled states can be too high.", "These states are calculated without spin–orbit coupling, which would split Ce 4f and Rb 4p.", "The remaining notes are on the crystal's structure and ground state.", "The gap in r²SCAN is typically 20 to 30% too narrow, by our tests."], "values": {"filled_shells": {"Rb 4p": {"electrons_per_atom": 6.0, "centre_eV": -8.33, "lower_mark_eV": -8.5, "upper_mark_eV": -7.9}, "Ce 5d": {"electrons_per_atom": 1.4, "centre_eV": -2.61, "lower_mark_eV": -5.7, "upper_mark_eV": -1.2}, "Ce 4f": {"electrons_per_atom": 0.9, "centre_eV": -1.05, "lower_mark_eV": -2.7, "upper_mark_eV": -0.1}, "As 4s": {"electrons_per_atom": 0.6, "centre_eV": -7.82, "lower_mark_eV": -10.4, "upper_mark_eV": -7.5}, "As 4p": {"electrons_per_atom": 1.2, "centre_eV": -4.28, "lower_mark_eV": -4.7, "upper_mark_eV": -3.1}, "O 2p": {"electrons_per_atom": 4.8, "centre_eV": -1.84, "lower_mark_eV": -4.8, "upper_mark_eV": -0.6}}, "shares_within_0.3_eV_of_the_valence_band_top_percent": {"O 2p": 67, "Ce 4f": 23, "Ce 5d": 1, "the rest": 9}, "shares_within_0.3_eV_of_the_conduction_band_bottom_percent": {"Ce 4f": 97, "O 2p": 2}, "shares_of_the_highest_filled_state_percent": {"O 2p": 61, "Ce 4f": 30, "the rest": 9}, "shares_of_the_lowest_empty_state_percent": {"Ce 4f": 99}}, "structure": {"cell": {"a": 7.494, "b": 10.059, "c": 7.986, "beta": 114.49}, "sites": [["Rb", "4e", 0, 0.3351, 0.25], ["Ce", "4a", 0, 0, 0], ["As", "4e", 0, 0.6876, 0.25], ["O", "4e", 0, 0.0617, 0.25], ["O", "8f", 0.0847, 0.2149, 0.625], ["O", "8f", 0.1808, 0.4125, 0.8933]], "relaxed_in": "r²SCAN", "starting_structure": "a calculated one from the Alexandria database"}, "ground_state": {"method": "r²SCAN", "program": "our DFT code", "energy_above_hull_meV_per_atom": 16, "magnetic_order": "none"}, "notes_on_the_results": {"notes": ["The highest energy at which Rb 4p holds most of the states is −8.24 eV, and the next band begins 0.05 eV above that."]}, "run_times": {"this_property": ["Our DFT code, r²SCAN single point with density of states (16 atoms, 100 k-points, 800-point k-mesh for the density of states): 65 s on 16 vCPUs (Intel Xeon)."]}}